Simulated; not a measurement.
{"formula": "NiTe2", "space_group": "P-3m1", "property": "sound speeds, the Debye temperature, and rough estimates of the thermal conductivity", "method": {"name": "Christoffel's equation for sound, starting from the crystal as relaxed in optB88-vdW", "program": "VASP 6.6.1", "run_in": "optB88-vdW", "by_quantity": ["Debye temperature, longitudinal speed of sound, transverse speed of sound: optB88-vdW, from the elastic constants"], "in_general": "The elastic constants, from strained cells in the ground state's own method, give the speeds and the Debye temperature. Cahill's model gives the conductivity of a glass, and Slack's formula a rough one for the crystal, with no scattering calculated and the anharmonicity guessed from Poisson's ratio. In our test on 51 measured crystals, with r²SCAN's elastic constants, Slack's was typically off by a factor of 2.6, either way. The ground state's own program gives the stresses. Our own scripts fit the elastic constants to them, and apply the published formulas."}, "values": {"longitudinal_sound_speed_of_a_polycrystal_in_km/s": 3.4, "shear_sound_speed_of_a_polycrystal_in_km/s": 1.82, "Debye_mean_of_the_sound_speeds_in_km/s": 1.96, "highest_sound_speed_in_any_direction_in_km/s": 4.07, "lowest_sound_speed_in_any_direction_in_km/s": 1.39, "acoustic_impedance_of_a_polycrystal_in_MRayl": 25.3, "Debye_temperature_from_the_elastic_constants_in_K": 204, "least_lattice_thermal_conductivity_at_300_K_by_Cahill's_model_in_W/(m_K)": 0.46, "lattice_thermal_conductivity_at_300_K_by_Slack's_formula_in_W/(m_K)": null}, "structure": {"cell": {"a": 3.896, "c": 5.336}, "sites": [["Ni", "1a", 0, 0, 0], ["Te", "2d", "1/3", "2/3", 0.2481]], "relaxed_in": "optB88-vdW", "starting_structure": "a measured one from the Crystallography Open Database"}, "notes_on_the_results": {"notes": ["Sound, from the elastic constants by VASP's optB88-vdW: in a polycrystal 3.40 km/s lengthwise and 1.82 in shear, from a bulk modulus of 53.3 GPa, a shear modulus of 24.6 GPa and a density of 7.43 g/cm³. Its acoustic impedance is 25.3 MRayl.", "The three waves' speeds in km/s are 4.04, 2.37 and 1.39 along a; 2.82, 1.50 and 1.50 along c. Over all directions they range from 1.39 to 4.07.", "Debye temperature: 204 K, from a mean speed of 1.96 km/s, which is over the single crystal's directions and weights the slowest waves most.", "Cahill's model gives 0.46 W/(m K) at 300 K for the conductivity that its lattice would have as a glass, which is roughly the least that it could have.", "In optB88-vdW it is a metal, whose electrons carry and scatter heat, so Slack's estimate is left out."]}, "run_times": {"this_calculation": ["The learned potential PET-OMat, finite-difference Hessian to precondition DFT's relaxation, 4 runs (3 atoms): 7 to 11 s each on 4 vCPUs (Intel Xeon), summing to 37 s.", "VASP, optB88-vdW relaxation in a fixed cell for the elastic constants, 4 runs (3 atoms, 5,054 k-points): from 7.0 min (3 steps) to 9.9 min (4 steps) on 16 vCPUs, summing to 32 min.", "Together these used 8.5 vCPU-hours."]}}